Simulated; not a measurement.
{"formula": "SrCrSeO6", "space_group": "C2", "property": "infrared spectrum", "method": {"name": "r²SCAN, from the harmonic vibrations at Γ and the Born charges, with those charges from Berry phases, and with the electronic permittivity in HSE06", "program": "dft", "known_error": "In our tests of r²SCAN on 200 measured infrared and Raman lines of 41 crystals, half of the frequencies were within 1.6% and nine in ten within 7%, soft ones worst, but no intensity was compared with a measurement; none of those tests was on a magnet."}, "notes": ["In our tests HSE06's electronic permittivity was 5% below the measured one in MnO, and 7 to 25% below PBEsol+U's in four oxides.", "By symmetry, the optical modes are 11A + 13B, seen in both Raman and infrared spectra.", "Only a few kinds of bond are examined in naming a mode's motion, so it may also stretch others.", "The magnetic order has less symmetry than the atoms, and the modes are averaged over its domains, so any splitting that it causes is left out.", "The lines are at their harmonic, transverse frequencies. Stability away from Γ wasn't calculated. Intensities are areas, averaged over directions and for a mole of the formula as it's written. A relative one has the largest as 100. Brackets give the direction of the field that is absorbed. Only the main shares of the kinetic energy are given.", "The remaining notes are on the crystal's structure and ground state.", "r²SCAN can choose the wrong magnetic order, or give one to a crystal that really has none."], "caution": "The crystal's structure or ground state is in some doubt; see the notes after the results.", "values": {"infrared_active_lines": 24, "strongest_line_cm-1": 432, "its_intensity_km_per_mol": 1270, "total_intensity_km_per_mol": 6581, "highest_polar_longitudinal_frequency_cm-1": 769, "lines": [{"frequency_cm-1": 124, "symmetry": "A (∥ b)", "relative_intensity": 8, "raman_active": true, "kinetic_energy": "Sr 71%"}, {"frequency_cm-1": 129, "symmetry": "B (⊥ b)", "relative_intensity": 3, "raman_active": true, "kinetic_energy": "Sr 70%"}, {"frequency_cm-1": 151, "symmetry": "B (⊥ b)", "relative_intensity": 13, "raman_active": true, "kinetic_energy": "Sr 59%, O 32%"}, {"frequency_cm-1": 197, "symmetry": "B (⊥ b)", "relative_intensity": 17, "raman_active": true, "kinetic_energy": "O 88%"}, {"frequency_cm-1": 215, "symmetry": "B (⊥ b)", "relative_intensity": 6, "raman_active": true, "kinetic_energy": "Cr 48%, Se 36%, O 16%"}, {"frequency_cm-1": 252, "symmetry": "A (∥ b)", "relative_intensity": 0, "raman_active": true, "kinetic_energy": "O 97%"}, {"frequency_cm-1": 281, "symmetry": "B (⊥ b)", "relative_intensity": 7, "raman_active": true, "kinetic_energy": "O 77%"}, {"frequency_cm-1": 324, "symmetry": "A (∥ b)", "relative_intensity": 2, "raman_active": true, "kinetic_energy": "O 100%"}, {"frequency_cm-1": 336, "symmetry": "B (⊥ b)", "relative_intensity": 80, "raman_active": true, "kinetic_energy": "O 69%, Cr 25%"}, {"frequency_cm-1": 365, "symmetry": "A (∥ b)", "relative_intensity": 42, "raman_active": true, "kinetic_energy": "O 77%, Cr 17%"}, {"frequency_cm-1": 379, "symmetry": "B (⊥ b)", "relative_intensity": 20, "raman_active": true, "kinetic_energy": "Se 44%, O 32%, Cr 24%"}, {"frequency_cm-1": 424, "symmetry": "A (∥ b)", "relative_intensity": 6, "raman_active": true, "kinetic_energy": "Se 48%, Cr 42%"}, {"frequency_cm-1": 432, "symmetry": "B (⊥ b)", "relative_intensity": 100, "raman_active": true, "kinetic_energy": "O 89%", "motion": "stretches Cr–O and Se–O"}, {"frequency_cm-1": 476, "symmetry": "A (∥ b)", "relative_intensity": 34, "raman_active": true, "kinetic_energy": "O 98%"}, {"frequency_cm-1": 526, "symmetry": "A (∥ b)", "relative_intensity": 69, "raman_active": true, "kinetic_energy": "O 89%", "motion": "stretches Cr–O and Se–O"}, {"frequency_cm-1": 527, "symmetry": "B (⊥ b)", "relative_intensity": 9, "raman_active": true, "kinetic_energy": "O 75%, Cr 17%"}, {"frequency_cm-1": 553, "symmetry": "A (∥ b)", "relative_intensity": 34, "raman_active": true, "kinetic_energy": "O 90%"}, {"frequency_cm-1": 559, "symmetry": "B (⊥ b)", "relative_intensity": 3, "raman_active": true, "kinetic_energy": "O 98%"}, {"frequency_cm-1": 596, "symmetry": "B (⊥ b)", "relative_intensity": 9, "raman_active": true, "kinetic_energy": "O 95%", "motion": "stretches Se–O"}, {"frequency_cm-1": 650, "symmetry": "A (∥ b)", "relative_intensity": 0, "raman_active": true, "kinetic_energy": "O 100%", "motion": "stretches Se–O and Cr–O"}, {"frequency_cm-1": 680, "symmetry": "B (⊥ b)", "relative_intensity": 43, "raman_active": true, "kinetic_energy": "O 72%, Cr 15%", "motion": "stretches Cr–O and Se–O"}, {"frequency_cm-1": 706, "symmetry": "B (⊥ b)", "relative_intensity": 14, "raman_active": true, "kinetic_energy": "O 85%", "motion": "stretches Cr–O"}, {"frequency_cm-1": 718, "symmetry": "A (∥ b)", "relative_intensity": 0, "raman_active": true, "kinetic_energy": "O 97%"}, {"frequency_cm-1": 722, "symmetry": "A (∥ b)", "relative_intensity": 2, "raman_active": true, "kinetic_energy": "O 98%", "motion": "stretches Se–O"}]}, "structure": {"cell": {"a": 5.018, "b": 8.44, "c": 5.384, "beta": 91.48}, "sites": [["Sr", "2a", 0, 0, 0], ["Cr", "2b", 0, 0.6734, 0.5], ["Se", "2b", 0, 0.33, 0.5], ["O", "4c", 0.1173, 0.4889, 0.6909], ["O", "4c", 0.1805, 0.1914, 0.6916], ["O", "4c", 0.2051, 0.8041, 0.6961]], "relaxed_in": "r²SCAN", "starting_structure": "a calculated one from the Alexandria database"}, "ground_state": {"method": "r²SCAN", "program": "dft", "energy_above_hull_meV_per_atom": 125, "magnetic_order": "antiferromagnetic"}, "notes_on_the_results": {"notes": ["The Born charges, as means over directions and each element's atoms, are 2.77 for Sr, 3.66 for Cr, 4.77 for Se and −1.87 for O. A line's dipole needn't follow from the mean Born charges, since their principal values run from 2.37 to 3.51 for Sr, from 2.06 to 4.91 for Cr, from 2.31 to 6.30 for Se and from −2.98 to −0.90 for O.", "The remaining notes are on the crystal's structure and ground state.", "Without a U, the gap in r²SCAN of a compound with moments on an open d shell can be several times too narrow."]}, "run_times": {"this_property": ["r²SCAN finite-difference Γ-point phonons with their ground state (18 atoms, 108 k-points, spin-polarised): 21 min on 16 vCPUs (Intel Xeon).", "r²SCAN single point with Berry-phase polarisation, 55 runs (18 atoms, 200 k-points, spin-polarised): 40 s to 1.7 min each on 16 vCPUs (Intel Xeon), summing to 57 min.", "HSE06 single point (18 atoms, 45 k-points, spin-polarised): 2.4 min on 16 vCPUs (Intel Xeon).", "HSE06 DFPT permittivity and Born charges with their ground state (18 atoms, 45 k-points, further k-points of its own for the field's response, spin-polarised): 8.2 min on 32 vCPUs (Intel Xeon).", "Together these used 26 vCPU-hours."]}}